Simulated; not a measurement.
{"formula": "AgCoO2", "space_group": "P6_3/mmc", "property": "point defect", "of": {"defect": "O vacancy"}, "method": {"name": "DD-RSH-CAM supercell at one k-point, with the atoms held where r²SCAN left them after a search in PBEsol, and corrected for its size", "program": "VASP 6.6.1, with our DFT code for the band gap and the permittivities, and pydefect 0.10.1 for the correction", "known_error": "Seven anion vacancies' levels were 0.2 eV from measured ones on average."}, "notes": ["Charges from +2 to 0 were calculated, in a supercell of 96 atoms whose images lie 9.9 Å apart. There, at one mean-value k-point, away from Γ, VASP relaxed five defect structures with PBEsol, and then, with r²SCAN, the best at each charge that the defect held. A relaxation stops, often at its first step in the second functional, once it is predicted to gain under 4 meV more in the first or 8 meV in the second, and that gain is counted. One that runs out of steps may have up to 50 meV left. The size correction (after Kumagai and Oba) uses a static permittivity of 11.3 to 13.0 by axis.", "VASP then ran DD-RSH-CAM on one of the defect's structures and on the perfect cell, with the atoms held. Those are the states that were stable in r²SCAN or might become so, and the hybrid hasn't tested any other charge. The valence-band top is the perfect cell's highest level, moved by r²SCAN's step from its k-point to the true top, and the gap of 3.4 eV is DD-RSH-CAM's by our DFT code. DD-RSH-CAM's share of exact exchange falls from 100% at short range to 10% at long range, which is the inverse of the crystal's electronic permittivity, and is half way between at 0.3 Å. Where a band edge is made of d levels whose shell isn't full, DD-RSH-CAM's gap can be far too wide: by 1 to 3 eV in the monoxides from MnO to NiO (Liu et al., 2020, J. Phys.: Condens. Matter 32, 015502). In our tests it is 0.7 eV too wide in TiO₂, whose shell is empty, and in LiCoO₂, whose cobalt has no moment, it is 6.5 eV where HSE06 gives 4.2.", "The host's Co may turn high-spin beside a defect, which wasn't sought, so lower states may have been missed.", "The remaining notes are on the crystal's structure and ground state.", "r²SCAN puts Cu's and Ag's filled d levels too high, so such a compound's gap is typically 0.8 to 1.5 eV too narrow, and can close."], "caution": "Some of these results are doubtful; see the notes after them.", "values": {"host_band_gap_eV": 3.38, "stable_charges": [0], "further_charges_may_be_stable": true, "transition_levels": []}, "structure": {"cell": {"a": 2.859, "c": 12.282}, "sites": [["Ag", "2c", "1/3", "2/3", 0.25], ["Co", "2a", 0, 0, 0], ["O", "4f", "1/3", "2/3", 0.0778]], "relaxed_in": "r²SCAN", "starting_structure": "a calculated one from the Materials Project"}, "ground_state": {"method": "r²SCAN", "program": "our DFT code", "energy_above_hull_meV_per_atom": 0, "magnetic_order": "none"}, "notes_on_the_results": {"notes": ["The defect is neutral at every Fermi level, with no level found in the gap. No positive state was found to be stable in the gap. No negative state was found to be stable in the gap.", "Counting from the valence-band top, the study from r²SCAN's energies, in HSE06's gap of 2.8 eV, has no level in the gap.", "At a charge of 0, its 3 nearest Co (at first 1.91 Å away) move about 0.05 Å inwards, and its nearest Ag (at first 2.12 Å away) moves about 0.7 Å inwards.", "At a charge of 0, DD-RSH-CAM leaves a force of 1.1 eV/Å, net of any in the perfect cell, on an atom, so that state might gain up to some tenths of an eV by relaxing.", "No run was made at a negative charge, since the search stops where PBEsol shows no level of the defect's own for more electrons, so such a state isn't ruled out."]}, "run_times": {"this_property": ["Our DFT code, r²SCAN DFPT permittivity and Born charges with their ground state (8 atoms, 363 k-points, further k-points of its own for the field's response): 32 s on 4 vCPUs (Intel Xeon 6975P-C).", "Our DFT code, RPA@r²SCAN dielectric matrix at one q-point with its ground state (8 atoms, 9 k-points, 781 empty bands, 150 eV screening cutoff): 15 s on 4 vCPUs (Intel Xeon).", "Our DFT code, DD-RSH-CAM single point (8 atoms, 300 k-points): 43 s on 16 vCPUs (Intel Xeon).", "Our DFT code, DD-RSH-CAM's screened stand-in single point with band energies (8 atoms, 300 k-points, bands at 4 k-points): 2.0 min on 16 vCPUs (Intel Xeon).", "Our DFT code, r²SCAN single point (8 atoms, 128 k-points): 3 s on 4 vCPUs (AMD EPYC 9R45).", "Our DFT code, HSE06 single point with band energies (8 atoms, 300 k-points, bands at 4 k-points): 50 s on 16 vCPUs (Intel Xeon).", "Our DFT code, r²SCAN single point with band energies (8 atoms, 300 k-points, bands at 4 k-points): 6 s on 4 vCPUs (Intel Xeon).", "Our DFT code, r²SCAN DFPT Γ-point phonons, permittivity and Born charges with their ground state (8 atoms, 363 k-points, further k-points of its own for the field's response): 21 s on 16 vCPUs (AMD EPYC).", "pydefect, finite-size charge corrections, 3 runs: 2 to 3 s each on 4 vCPUs (AMD EPYC), summing to 7 s.", "Its runs, timed or not, include those on the perfect crystal, and the semilocal search for the defect's structures."]}}